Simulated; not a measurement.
{"formula": "Sb2O3", "space_group": "Fd-3m", "property": "Mössbauer parameters", "of": {"nucleus": "121Sb"}, "method": {"name": "r²SCAN+rVV10", "program": "dft", "known_error": "In our tests its isomer shifts missed 16 measured ones by 0.5 mm/s on average, and its quadrupole couplings missed 83 measured ones of various elements, three of them Sb's, by 10% in the median."}, "notes": ["The parameters are for atoms at rest. Velocities are for the γ ray of 37.13 keV. The coupling is eQVzz, for the ground level's tabulated quadrupole moment Q of −543 mb (Stone, IAEA, INDC(NDS)-0833, 2021).", "The isomer shift is against InSb, from the density at the nucleus by a straight line that is fitted to the measured shifts of 16 sites. In our tests that line put InSb itself at +0.47 mm/s, and not at zero. How well it ranks similar crystals hasn't been tested.", "Spin–orbit coupling is left out, which can move the gradients at and beside Sb. In our tests it moved some heavy elements' by next to nothing, and Bi's in Bi₂Se₃ by over half.", "The remaining notes are on the crystal's structure and ground state.", "In a crystal of molecules, the gap in r²SCAN+rVV10 was typically 35 to 45% narrower than by G₀W₀ in our tests."], "values": {"sites": {"Sb": {"isomer_shift_mm_per_s": -3.28, "quadrupole_coupling_mm_per_s": 16.99, "Vzz_1e21_V_per_m2": -38.8, "asymmetry": 0, "Vzz_axis": "along ⟨111⟩"}}}, "structure": {"origin_choice": 2, "cell": {"a": 11.096}, "sites": [["Sb", "32e", 0.2409, 0.2409, 0.2409], ["O", "48f", 0.3123, 0.125, 0.125]], "relaxed_in": "r²SCAN+rVV10", "starting_structure": "a measured one from the Crystallography Open Database"}, "ground_state": {"method": "r²SCAN+rVV10", "program": "dft", "energy_above_hull_meV_per_atom": 0, "magnetic_order": "none"}, "notes_on_the_results": {"notes": ["By Löwdin's projections, Sb's valence shell holds 1.67 s and 1.94 p electrons, of which the p orbital along the axis of Vzz holds 0.91 electrons, and the two across it 0.51 each on average. These counts move charge from anions to cations, so they compare only between sites with like neighbours, and to about 0.03 electron. In our tests such counts followed large changes of a gradient, but not always those of about 10%. In a few test crystals an s electron was worth about −19 mm/s of shift, and a p electron +1."]}, "run_times": {"this_property": ["r²SCAN+rVV10 single point with electric field gradients (20 atoms, 5×5×5 k-mesh): 18 s on 4 vCPUs (Intel Xeon).", "r²SCAN+rVV10 single point (20 atoms, 5×5×5 k-mesh): 25 s on 4 vCPUs (Intel Xeon).", "Together these used 2.9 vCPU-minutes."]}}